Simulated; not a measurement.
{"formula": "Nb2Cr4Si5", "space_group": "Ibam", "property": "orbital make-up of the electronic states", "method": {"name": "r²SCAN, with Löwdin's projections of the states", "program": "our DFT code", "known_error": "In our tests on 61 crystals, our DFT code and VASP agreed within 0.05 eV on a centre and 1 point on a share nine times in ten, but another choice of orbitals often changes a share by 10 to 60% of itself, and typically moves a centre by 0.1 eV, or by 0.3 for an early metal's d and 0.7 for a metal's p."}, "notes": ["Our DFT code projects the states on free atoms' orbitals, made orthogonal by Löwdin's method, and our own script averages over energy, so counts and shares are approximate.", "A shell's centre is the mean energy of the middle 80% of its filled states, over all its element's atoms, and its marks are the means around their 10% and 90% points. Its count includes its share of the bonds, so a formally empty shell has one too.", "Energies are from the Fermi level, and states are counted down to −17 eV. A shell may have gaps between its marks, so its centre is a mean and needn't be a level. Weight in a distant band can pull a mark far out, and the centre too.", "Densities of states are of both spins, and are converged to about 5%, except beside narrow peaks and in dips. Those at the Fermi level are averaged over about 0.1 eV, so beside a steep edge they take in its tail.", "The rest of the states lies in shells that aren't named, such as most elements' outer s, or in no orbital, as between the atoms. Most metals' empty p shells aren't projected on, so their neighbours' counts and shares take in part of that weight.", "The remaining notes are on the crystal's structure and ground state.", "r²SCAN can give a metal moments that are too large, or that the real one lacks, and can choose the wrong order."], "caution": "The crystal's structure or ground state is in some doubt; see the notes after the results.", "values": {"filled_shells": {"Nb 4d": {"electrons_per_atom": 4.5, "centre_eV": -2.92, "lower_mark_eV": -6.9, "upper_mark_eV": -0.5}, "Cr 3d": {"electrons_per_atom": 5.3, "centre_eV": -2.33, "lower_mark_eV": -5.3, "upper_mark_eV": -0.5}, "Si 3p": {"electrons_per_atom": 2.8, "centre_eV": -4.33, "lower_mark_eV": -8.2, "upper_mark_eV": -2.0}}, "states_at_the_fermi_level_per_eV_per_atom": 0.53, "mean_states_per_eV_per_atom_in_ranges_from_the_fermi_level": {"−1.5 to 0 eV": 0.62, "−0.3 to 0 eV": 0.65, "0 to 0.3 eV": 0.59, "0 to 1.5 eV": 0.73}, "shares_at_the_fermi_level_percent": {"Cr 3d": 63, "Nb 4d": 26, "Si 3p": 7, "the rest": 5}, "states_at_the_fermi_level_per_eV_per_atom_of_its_element": {"Nb 4d": 0.75, "Cr 3d": 0.91, "Si 3p": 0.077}}, "structure": {"cell": {"a": 7.502, "b": 15.818, "c": 4.86}, "sites": [["Nb", "8j", 0.1211, 0.1423, 0], ["Cr", "8g", 0, 0.3085, 0.25], ["Cr", "8j", 0.2445, 0.4388, 0], ["Si", "4a", 0, 0, 0.25], ["Si", "8j", 0.0786, 0.564, 0], ["Si", "8j", 0.2065, 0.7876, 0]], "relaxed_in": "r²SCAN", "starting_structure": "a calculated one from the Materials Project"}, "ground_state": {"method": "r²SCAN", "program": "our DFT code", "energy_above_hull_meV_per_atom": 0, "magnetic_order": "antiferromagnetic"}, "notes_on_the_results": {"notes": ["Within 1.5 eV of the Fermi level the density of states, per eV and atom and averaged over about 0.1 eV, is highest (0.86) at +0.90 eV. Within 1.5 eV of the Fermi level it is lowest (0.52) at −0.90 eV.", "The remaining notes are on the crystal's structure and ground state.", "One compound that might be among its lowest competing phases, Nb₃Cr₈Si₈ (from the Materials Project, space group Pnma, with 76 atoms in its primitive cell), went uncalculated, so the energy above the hull may be too low.", "In its magnetic order, a distortion strains the crystal by up to 0.2% and shifts atoms by up to 0.04 Å, which is averaged out in the structure that is given."]}, "run_times": {"this_property": ["Our DFT code, r²SCAN single point with density of states (22 atoms, 240 k-points, 1,260-point k-mesh for the density of states, spin-polarised): 12 min on 16 vCPUs (AMD EPYC)."]}}